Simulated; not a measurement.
{"formula": "CsNa2Be6(BO3)5", "space_group": "C2", "property": "lattice thermal conductivity", "of": {"temperature_K": 600}, "method": {"name": "the phonons' Boltzmann equation with three-phonon, four-phonon and isotope scattering, and wave-like tunnelling between branches, on forces from r²SCAN", "program": "The DFT code, phono3py 4.13 and FourPhonon 1.3, with our own scripts for the force constants", "known_error": "In our tests near 300 K, some in PBEsol, crystals that were too anharmonic for this method or had imaginary modes came out at 0.3 to 4 times the measured value."}, "notes": ["An element's sites are numbered in the order in which the structure lists them.", "Wavevectors q are in the reciprocal axes of the conventional cell.", "The remaining notes are on the crystal's structure and ground state.", "The gap in r²SCAN is typically 20 to 30% too narrow, by our tests."], "caution": "Some of these results are doubtful; see the notes after them.", "values": {"conductivity_W_per_m_K": null}, "structure": {"cell": {"a": 13.872, "b": 4.418, "c": 10.848, "beta": 103.19}, "sites": [["Cs", "2a", 0, 0.0036, 0], ["Na", "4c", 0.1859, 0.4817, 0.5412], ["Be", "4c", 0.0125, 0.4754, 0.6346], ["Be", "4c", 0.1423, 0.975, 0.7017], ["Be", "4c", 0.2426, 0.4783, 0.0777], ["B", "2b", 0, 0.9692, 0.5], ["B", "4c", 0.1619, 0.4763, 0.8357], ["B", "4c", 0.1661, 0.4908, 0.2758], ["O", "2b", 0, 0.2784, 0.5], ["O", "4c", 0.0538, 0.8116, 0.6011], ["O", "4c", 0.0886, 0.4959, 0.3325], ["O", "4c", 0.1096, 0.3217, 0.7313], ["O", "4c", 0.1553, 0.4941, 0.1478], ["O", "4c", 0.1636, 0.7857, 0.8346], ["O", "4c", 0.2116, 0.3196, 0.9394], ["O", "4c", 0.2386, 0.9826, 0.6422]], "relaxed_in": "r²SCAN", "starting_structure": "a measured one from the Crystallography Open Database"}, "ground_state": {"method": "r²SCAN", "program": "dft", "energy_above_hull_meV_per_atom": 7, "magnetic_order": "none"}, "notes_on_the_results": {"notes": ["The conductivity isn't settled, since the calculation gives its phonons a mean width of 10.6% of their frequencies, which is too wide for the method, whose limit is 8%. That width may be the method's error, since the crystal has stiff bonds, with phonons up to 1474 cm⁻¹, and where such bonds swing, as in a molecular ion, this method can overstate four-phonon scattering. Without four-phonon scattering, whose calculated rates are unsure once they are so high, the mean width would be 4.8%. The fitted force constants give no imaginary phonon.", "The solution itself came to 1.62 W/(m K), as a mean over directions. That and the figures below may be far off, and count as no values. In our tests, crystals that were too anharmonic mostly came out at 0.4 to 0.9 times their measured conductivities, but CuI at 4 times. The force constants were fitted to the forces in 142 randomly displaced supercells, with Born charges found by perturbation theory with r²SCAN.", "By direction, the solution came to 1.47 W/(m K) along a, 1.54 along b and 1.73 along c, and its principal values are 1.37, 1.54 and 1.94. The lowest lies 25° from a.", "The heat capacity is 3.03 MJ/(m³ K). In displacements as large as classical thermal motion's, the cubic forces are 19% of the harmonic ones. The strongest bonds set that figure, which says little of a loosely held atom. Over all the modes, most of which carry little heat, the phonons' widths are on average 10.6% of their frequencies, and would be 4.8% without four-phonon scattering. Four-phonon collisions make 28% of the scattering of those that carry the heat.", "Half of the heat is carried by phonons below 413 cm⁻¹, and nine tenths below 776, in a spectrum that reaches 1474 and whose widest gap runs from 1102 to 1227. Half is carried by free paths of over 0.73 nm, in modes that hold 9.5% of the heat capacity. Half is carried by phonons that are faster than 2.1 km/s, and half by those that live longer than 0.37 ps. These medians follow whichever modes still carry the heat, so more scattering can raise them.", "By frequency, in steps of 100 cm⁻¹ from zero, the shares of the heat are 14, 11, 10, 14, 16, 17, 6, 4, 4 and 2%, with 4% above 1000. By branch, counted from the lowest at each wavevector, the first 6 carry 3, 3, 2, 1, 2 and 1%, and the other 81 together 89%.", "These are the 8 modes with the largest shares of the heat on this mesh of 162 wavevectors, each with its number of equivalent wavevectors, its frequency, speed and lifetime, and their joint share: branch 1 at q = (1/3, 0, 0), ×2, 27 cm⁻¹, 3.7 km/s, 1.4 ps, 0.9%; branch 5 at q = (1/3, 0, 0), ×2, 58 cm⁻¹, 3.5 km/s, 1.4 ps, 0.8%; branch 1 at q = (1/3, 0, −1/3), ×2, 30 cm⁻¹, 2.7 km/s, 1.5 ps, 0.6%; branch 7 at q = (1/3, 1/9, 0), ×4, 93 cm⁻¹, 4.4 km/s, 0.31 ps, 0.5%; branch 11 at q = (0, 0, 1/3), ×2, 122 cm⁻¹, 6.9 km/s, 0.33 ps, 0.5%; branch 7 at q = (1/3, 0, 0), ×2, 86 cm⁻¹, 5.7 km/s, 0.45 ps, 0.5%; branch 1 at q = (0, 1/9, 0), ×2, 13 cm⁻¹, 1.7 km/s, 3.2 ps, 0.5%; branch 35 at q = (1/3, 0, 0), ×2, 424 cm⁻¹, 4.7 km/s, 0.60 ps, 0.4%. The modes nearest Γ also stand for the longer waves that the mesh misses, so their shares, and those of the lowest frequencies, depend on the mesh. The four-phonon rates are sampled at random, so the lifetime and share of a mode that is scattered mostly that way can be far off.", "It would be 18% higher without four-phonon scattering, 1% higher with one isotope of each element, and the same by relaxation times, which treat every collision as resisting the flow. Tunnelling between modes gives 67% of it, or 1.1 W/(m K), which is left out of the shares of the heat above. In grains of 100 nm, whose walls scatter every phonon, it is 1.61 W/(m K), or 99% as much. That includes 1.1 W/(m K) of tunnelling, which was calculated again with the walls' scattering added to the modes' widths. Of the heat in those grains, tunnelling aside, half is carried below 413 cm⁻¹ and nine tenths below 779, and the lowest three branches carry 7%. With tunnelling, the conductivity within such a grain is 1.47 W/(m K) along a, 1.54 along b and 1.72 along c. Tunnelling isn't calculated again for the mean values without four-phonon scattering and with one isotope of each element, but is held at 1.1 W/(m K).", "By the fitted force constants, the lowest optical mode at Γ is 45 cm⁻¹, moving the atoms mostly along c, with 67% of its kinetic energy on Cs and 23% on O (10% on O3); and the lowest mode of the waves that double the cell, at q = (1/2, 1/2, 0), is 28 cm⁻¹, moving the atoms mostly along c, with 96% of its kinetic energy on Cs. Under 40 cm⁻¹ the fit can be off by tens of cm⁻¹, and can hide a weak instability. A mode can be low because its atoms are heavy, so these shares needn't show which atom is held most loosely.", "At 600 K its phonons are strongly damped. Heat then also shifts their frequencies, which is left out, and can change the value by a third or more. The widths and the four-phonon share may be too high, and the conductivity too low, since the crystal has stiff bonds, with phonons up to 1474 cm⁻¹, and where such bonds swing, as in a molecular ion, this method can overstate four-phonon scattering.", "A separate calculation of its harmonic spectrum, by frozen waves, found no imaginary mode at its own wavevectors."]}, "run_times": {"this_property": ["Drawing of randomly displaced supercells: 7 s on 4 vCPUs (AMD EPYC).", "r²SCAN single point, 19 runs: from 5 s (145 atoms, 1 k-point) to 20 s (145 atoms, 6 k-points) on 16 vCPUs, summing to 3.0 min.", "r²SCAN single point, 7 runs: from 3 s (145 atoms, 4 k-points) to 4 s (145 atoms, 6 k-points) on one H100 GPU, summing to 24 s.", "r²SCAN single point, 120 runs: from 8 s (116 atoms, 2 k-points) to 2.8 min (145 atoms, 4 k-points) on 4 vCPUs, summing to 59 min.", "r²SCAN DFPT permittivity and Born charges with their ground state (29 atoms, 30 k-points, further k-points of its own for the field's response): 56 s on 4 vCPUs (Intel Xeon 6975P-C).", "phono3py and FourPhonon, phonon Boltzmann transport with three-phonon scattering and randomly sampled four-phonon processes, after a fit of force constants to given forces (29 atoms, 162 three-phonon q-points): 20 min on 32 vCPUs (AMD EPYC).", "Together these used 16 vCPU-hours and 24 s of an H100."]}}